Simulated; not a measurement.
{"formula": "FeNi14Si", "space_group": "P4/mmm", "property": "electric field gradients and quadrupole couplings", "method": {"name": "r²SCAN", "program": "dft", "known_error": "In our tests on 74 crystals, none a known magnet or with a U, 83 quadrupole couplings lay typically 10% from the measured ones, but small ones can be far off, and in four salts with nearly degenerate d orbitals Fe's Mössbauer splittings were mostly 1.6 to 3 times too large."}, "notes": ["The gradients are those of the magnetic state, whose order, uneven filling of the orbitals or slight distortion can give a site a gradient or an asymmetry that the structure's symmetry forbids. An NQR line leaves out the hyperfine field of that order, which would split it.", "The remaining notes are on the crystal's structure and ground state.", "r²SCAN puts the magnetic metals Cr, Fe and Co too low in energy beside many of their compounds, so one that has been made can seem unstable, most of all where that element is among its competing phases.", "r²SCAN can give a metal moments that are too large, or that the real one lacks, and can choose the wrong order."], "caution": "Some of these results are doubtful; see the notes after them.", "values": {"sites": null}, "structure": {"cell": {"a": 4.937, "c": 6.948}, "sites": [["Fe", "1a", 0, 0, 0], ["Ni", "1b", 0, 0, 0.5], ["Ni", "1d", 0.5, 0.5, 0.5], ["Ni", "2e", 0, 0.5, 0.5], ["Ni", "2f", 0, 0.5, 0], ["Ni", "8r", 0.2516, 0.2516, 0.2494], ["Si", "1c", 0.5, 0.5, 0]], "relaxed_in": "r²SCAN", "starting_structure": "a calculated one from the Alexandria database"}, "ground_state": {"method": "r²SCAN", "program": "dft", "energy_above_hull_meV_per_atom": 31, "magnetic_order": "ferromagnetic"}, "notes_on_the_results": {"notes": ["The gradients are for atoms at rest. Vzz is the tensor's principal value of largest size, in 10²¹ V/m², and η its asymmetry. C_Q is the size of eQVzz/h, for ⁶¹Ni, which has spin 3/2 and Q = +162 mb (Stone, IAEA, INDC(NDS)-0833, 2021). A site's number counts its element's sites in the structure's order. None is given as a value, since a gradient at Ni didn't settle.", "The gradient at Ni1 didn't settle, since its Vzz of about +0.42 changes by 0.11 on a coarser mesh of k-points.", "At Ni2, Vzz = −2.04 along c and η = 0, so ⁶¹Ni has C_Q = 7.99 MHz and its NQR line at 3.99 MHz.", "At Ni3, Vzz = +0.92 along c and η = 0.39, so ⁶¹Ni has C_Q = 3.62 MHz and its NQR line at 1.85 MHz.", "At Ni4, Vzz = −0.84 along c and η = 0.26, so ⁶¹Ni has C_Q = 3.29 MHz and its NQR line at 1.66 MHz.", "At Ni5, Vzz = ±0.62 and η = 0.99, so ⁶¹Ni has C_Q = 2.41 MHz and its NQR line at 1.39 MHz. A coarser mesh of k-points changes it by 9%.", "By Löwdin's projections, Ni2's d orbitals hold 8.83 electrons, and dxy + dx²−y² − (dxz + dyz)/2 − dz² is −0.07, with z along the axis of Vzz; Ni3's d orbitals hold 8.80 electrons, and dxy + dx²−y² − (dxz + dyz)/2 − dz² is +0.02, with z along the axis of Vzz; Ni4's d orbitals hold 8.84 electrons, and dxy + dx²−y² − (dxz + dyz)/2 − dz² is +0.03, with z along the axis of Vzz. These counts move charge from anions to cations, so they compare only between sites with like neighbours, and to about 0.03 electron. A positive imbalance makes Vzz more positive, but uneven p orbitals, which aren't counted, often outweigh it.", "Vzz at other sites: Fe −1.19, Si −0.38.", "At another element's site that isn't called unsure, a coarser mesh of k-points may change the gradient by up to a quarter, or by 0.04 × 10²¹ V/m² where it is small."]}, "run_times": {"this_property": ["r²SCAN single point with electric field gradients, 2 runs (16 atoms, spin-polarised): 47 s (490 k-points) and 99 s (1,134 k-points) on 16 vCPUs (AMD EPYC).", "r²SCAN single point (16 atoms, 1,280 k-points, spin-polarised): 2.3 min on 16 vCPUs (AMD EPYC).", "Together these used 75 vCPU-minutes."]}}